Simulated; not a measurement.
{"fragment": "H", "formula": "H", "covered_by": "Cl*, 12 in the cell, or 8.8 a nm²", "face": "γ-TiAl(110)", "about": "Part of a network of reactions for the thermal atomic layer deposition of TiAl on itself. The slab was cut from the crystal at rev-vdW-DF2's lattice (a = 2.808, c = 4.064 Å), and is 8.4 Å thick, with its lowest 57% of atoms held and Al outermost. Its indices are those of the usual four-atom cell, whose a is √2 times that one. In rev-vdW-DF2 it had the lowest surface energy, by only 1 to 3%, of 8 endings of 5 low-index faces that aren't polar, each in its smallest cell, at chemical potentials midway between those of the film's equilibria with its two neighbouring solids. In rev-vdW-DF2's tests of this slab with Cl, CO and an adatom, a finer k-mesh than the energies' moved an energy of adsorption by up to 0.02 eV (1.3%), a wider cell (where the site was the same) by 0.02 eV (1.4%), and more held layers by 0.09 eV (6.0%), where the percentages are of those energies' mean size. The film is taken to be this form of the crystal, though it may grow in another, or be amorphous. The clean slab has no moment in rev-vdW-DF2, but r²SCAN+rVV10 has a magnetic state that is 5 meV an atom lower, which isn't used.", "method": "Plane-wave PAW DFT in our DFT code. rev-vdW-DF2 made the structures and vibrations, from starts that learned potentials proposed, and r²SCAN+rVV10, optB88-vdW and RPBE are single points on those structures. optB88-vdW is close kin to rev-vdW-DF2, so their agreement shows little. RPBE has no dispersion, so it binds large fragments too weakly, to the slab and to each other. A star marks what is adsorbed. Energies are electronic, with no zero-point energy unless they say so. PET-MAD ran with D3 dispersion. The slab is Al48Ti36, with its lowest 48 atoms held, in a cell of 1.37 nm² by 25 Å, with a dipole correction. Its k-mesh is 2×2 shifted for structures and 3×3 for energies, which are extrapolated from a Gaussian smearing of 0.2 eV. Each energy had a search for lower electronic states. rev-vdW-DF2's also tested for a magnet, and the other methods have spin only where it found one. In a bond or a structure the slab's atoms are marked (s) and the layer's (l), and z is from the slab's highest atom under the layer alone. Atoms count as bonded within 1.22 times the sum of their covalent radii plus 0.1 Å, and hollows of different stacking aren't told apart. Wavenumbers are with the slab held still, so by the reduced mass the stretch of a bond to one of its atoms is too low, by up to about half where that atom is much the lighter. The layer is held still too, so the stretch of a heavy atom's bond to one of its light atoms can be several times too low. The layer's copies are spectators, and whatever the equation names is added to them. Every structure has that same count, which stay whole on the slab but are arranged anew, and its energy is taken against the layer alone, as its own search arranged it, which needn't be the lowest way. What is added can squeeze the spectators into the rest of a small cell, which can cost more than on a wide face at this coverage. Only a metal atom that is added, bare or in a complex, may bond to spectators, and not if one of its ligands is their like. Any other bond to one counts as another species, and so as another step. Whether such a layer would form, or last at a process's temperature, isn't tested here.", "the_layer_alone_in_rev-vdW-DF2": {"copies_by_their_bonds": {"Cl to 2 Al": 4, "Cl to 1 Al": 4, "Cl to 1 Al and 2 Ti": 2, "Cl to 2 Al and 2 Ti": 2}, "it_rebuilds_the_face": "It moves atoms of the slab by up to about 1.4 Å."}, "known_errors": ["Against 9 binding energies of H, O and small molecules on Ru, Rh and Ir, derived from measurements, the mean absolute error was 0.33 eV (29% of the mean size) in rev-vdW-DF2, 0.49 (43%) in r²SCAN+rVV10, 0.33 (29%) in optB88-vdW and 0.29 (25%) in RPBE. In rev-vdW-DF2, all of them were too strong. RPBE's error is mostly that of NH₃ and two alkanes, which it binds too weakly or not at all. In rev-vdW-DF2, 7 differences between them of over 0.2 eV (0.61 on average) were 25% off, and 100% had the right sign. So rev-vdW-DF2 missed our pass mark (0.2 eV and 25%, with differences under 50% off and 85% right in sign). Trends between faces are barely tested. No measured case had a halogen, a precursor or a large ligand, or was on Mo or a compound.", "That check is of clean faces. Among spectators only two values were checked, water's binding among O on Ru and CO's barrier to burning among O on Rh (with 0.44 of a layer, against the measured 0.5), and the mean absolute error was 0.18 eV (20% of the mean size) in rev-vdW-DF2, 0.33 (37%) in r²SCAN+rVV10, 0.18 (21%) in optB88-vdW and 0.27 (30%) in RPBE. These are too few for a pass.", "A lower arrangement may exist. A fragment that is no step's reactant has seldom had such a start.", "Of 161 random states and tops on covered faces, a search twice as long from another seed found one lower by over 0.1 eV for 29 (18%), by 1.12 eV at most, and only a higher one for 25. It found one for 1 of the 2 that had none.", "In 14 random cases with no spin in the narrower cells, VASP's r²SCAN+rVV10 gave the saddles' heights over their two ends within 0.008 eV of this program's on average (1.0% of their mean size), and 0.04 eV at worst."], "search": "The learned potential PET-MAD relaxed 124 starts, and then 96 changes to the lowest. Some were set aside, as one of the slab's atoms left its site (15 starts); it bonded to a spectator (8 starts). Another learned potential relaxed the lowest again. DFT relaxed 5 of the proposed structures.", "reaction": "0.5 H2(g) → H*", "its_energy_eV": {"covered": {"rev-vdW-DF2": -0.44, "r²SCAN+rVV10": -0.45, "optB88-vdW": -0.43, "RPBE": -0.25, "range": "0.20 eV, 51% of their mean size (0.02 eV without RPBE)", "signs": "agree"}, "clean": {"rev-vdW-DF2": -0.57, "r²SCAN+rVV10": -0.64, "optB88-vdW": -0.55, "RPBE": -0.4}}, "rise_from_the_clean_face_eV": {"rev-vdW-DF2": 0.13, "r²SCAN+rVV10": 0.19, "optB88-vdW": 0.11, "RPBE": 0.15, "range": "0.08 eV, 55% of their mean size (0.08 eV without RPBE)", "signs": "agree"}, "in_rev-vdW-DF2": {"bonded": "H to 1 Al and 2 Ti", "bonded_on_the_clean_face": "H to 1 Al and 2 Ti", "bonds_to_the_slab_Å": {"H1–Ti(s)": [1.9, 1.9], "H1–Al(s)": [1.91]}, "bader_charge_e": -0.72, "work_function_eV": {"the_layer_alone": 5.2, "with_it": 5.45}, "wavenumbers_cm-1": "747 1184 1216", "to_the_nearest_spectators_Å": ["H1–Cl(l) 2.78", "H1–Cl(l) 2.93", "H1–Cl(l) 3.08"], "structure_Å": "H1 0.00 0.00 -0.86; Ti(s) -0.38 -1.34 -2.15; Ti(s) -0.32 1.34 -2.16; Al(s) 1.87 -0.03 -0.48; Cl(l) -0.83 -2.55 -0.13; Cl(l) 1.51 0.29 1.64; Cl(l) -2.11 1.00 1.16"}, "doubts": ["Some of these results are doubtful; see the notes after them."], "notes_on_the_results": {"doubts": ["H*, with the layer, moves an atom of the slab by about 1.71 Å, so it doesn't simply lie on the face as that was cut.", "In rev-vdW-DF2 1 of 5 starts of H* didn't stay as they were. The lowest of those moved an atom of the surface by 2.0 Å, 0.25 eV below the given state, which may be short-lived.", "The layer itself may not last. In rev-vdW-DF2 a structure of it in which one of the slab's atoms left its site lay 0.17 eV lower, and was set aside."]}, "run_times": ["a search for a fragment's layers with the learned potential PET-MAD (108 atoms): 5,760 s on 16 vCPUs (AMD EPYC).", "anneals by molecular dynamics, and relaxations with a learned potential, and not DFT (96 atoms): 136 s on one shared H100.", "relaxations with a learned potential, and not DFT, 2 runs (96 to 97 atoms): 2 to 3 s each on one shared H100.", "rev-vdW-DF2 relaxation of a slab in our DFT code, 10 runs (96 to 97 atoms): 70 to 393 s each on 16 vCPUs (AMD EPYC, Intel Xeon).", "rev-vdW-DF2 single point on a slab in our DFT code, with a search for lower electronic states, 5 runs (96 to 97 atoms): 28 to 449 s each on 16 vCPUs (AMD EPYC, Intel Xeon).", "a search for a fragment's poses with the learned potential PET-MAD (85 atoms): 54 s on 16 vCPUs (AMD EPYC).", "a search for a fragment's poses among spectators with the learned potential PET-MAD (97 atoms): 1,020 s on 16 vCPUs (AMD EPYC).", "r²SCAN+rVV10 single point on a slab in our DFT code, with a search for lower electronic states, 3 runs (96 to 97 atoms): 128 to 171 s each on 16 vCPUs (AMD EPYC).", "optB88-vdW single point on a slab in our DFT code, with a search for lower electronic states, 3 runs (96 to 97 atoms): 70 to 94 s each on 16 vCPUs (AMD EPYC).", "RPBE single point on a slab in our DFT code, with a search for lower electronic states, 3 runs (96 to 97 atoms): 43 to 71 s each on 16 vCPUs (AMD EPYC).", "rev-vdW-DF2 force constants of an adsorbate by finite differences in our DFT code (97 atoms): 161 s on 16 vCPUs (AMD EPYC)."]}